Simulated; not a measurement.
{"formula": "BaZnOS", "space_group": "Cmcm", "property": "relaxed structure and ground state", "method": {"name": "r²SCAN0", "program": "dft", "in_general": "The crystal is relaxed with density functional theory in a plane-wave PAW code, using r²SCAN0, a hybrid of r²SCAN with a quarter of exact exchange, with spin. DFT starts from a learned potential's guess (PET-MAD or PET-OMat) where that lies near the starting structure, and from the starting structure too where the guess goes far. A few collinear magnetic orders are tried wherever a moment survives, and the relaxation keeps the starting symmetry unless such an order lowers it. All this is at 0 K, for perfectly ordered crystals, without zero-point energy, spin–orbit coupling, a Hubbard U or long-range dispersion forces. Here r²SCAN relaxes each crystal first and searches its magnetic orders. r²SCAN0 then relaxes it again on a coarser k-mesh, and its energy is corrected to the usual mesh by the change that r²SCAN shows between the two. In HSE06, where we tested it, that leaves an error of about 2 meV per atom in an insulator, and up to 20 in a metal. Where both functionals give a crystal no moments and a gap of over 0.15 eV, and r²SCAN shows that the coarser mesh displaces its structure, that is corrected in the same way."}, "structure": {"cell": {"a": 3.953, "b": 12.856, "c": 6.106}, "sites": [["Ba", "4c", 0, 0.3925, 0.25], ["Zn", "4c", 0, 0.0963, 0.25], ["O", "4a", 0, 0, 0], ["S", "4c", 0, 0.6919, 0.25]], "relaxed_in": "r²SCAN0", "starting_structure": "a measured one from the Crystallography Open Database", "before_relaxation": {"space_group": "Cmcm", "cell": {"a": 3.962, "b": 12.854, "c": 6.117}, "sites": [["Ba", "4c", 0, 0.3921, 0.25], ["Zn", "4c", 0, 0.0978, 0.25], ["O", "4a", 0, 0, 0], ["S", "4c", 0, 0.6939, 0.25]]}}, "values": {"volume_Å3_per_atom": 19.39, "density_g_per_cm3": 5.37, "formation_energy_eV_per_atom": -2.121, "band_gap_eV": 4.34, "least_direct_gap_eV": 4.8, "magnetic_order": "none"}, "measured": ["Measured at 240 K: a = 3.962 Å, b = 12.854 Å and c = 6.117 Å (Broadley et al., Inorganic Chemistry, 2005; COD 4310117). The relaxed volume is 0.4% smaller. In the measured cell, the relaxed fractional coordinates put every atom within 0.03 Å of its measured place."], "notes_on_the_results": {"notes": ["Relaxed BaZnOS: space group Cmcm, 8 atoms in the primitive cell, 19.39 Å³ per atom, 5.37 g/cm³", "Neighbours: Ba has 4 O at 2.85 Å and 4 S (2 at 3.24 and 2 at 3.25 Å) [1 more S at 3.85 Å]. Zn has 2 O at 1.97 Å (102° apart) and 2 S at 2.33 Å [ZnO₂S₂ tetrahedron, angles 102 to 116°]. O has 2 Zn at 1.97 Å (180° apart) and 4 Ba at 2.85 Å. S has 2 Zn at 2.33 Å (116° apart) and 4 Ba (2 at 3.24 and 2 at 3.25 Å). The shortest Ba–Zn distance is 3.28 Å, Zn–Zn 3.93 Å and Ba–Ba 3.95 Å.", "Formation energy: −2.121 eV per atom, from bcc Ba (space group Im-3m), hcp Zn (space group P6_3/mmc), O₂ molecules and orthorhombic S₈ (space group Fddd).", "Magnetism: no moments.", "r²SCAN had relaxed the crystal to 19.53 Å³ per atom.", "Band gap (r²SCAN0): 4.34 eV, indirect, from Γ to the zone-boundary point k = (0, 1, 0). The least direct gap is 4.80 eV, at Γ. On this structure r²SCAN's gap is 2.67 eV, and its least direct gap is 2.99 eV. Here k is in the reciprocal axes of the conventional cell."]}, "run_times": {"this_calculation": ["r²SCAN single point, 4 runs (8 atoms): from 6 s (60 k-points, spin-polarised) to 15 s (240 k-points) on 4 vCPUs (Intel Xeon), summing to 40 s.", "r²SCAN relaxation (8 atoms, 60 k-points, 6 steps): 13 s on 4 vCPUs (Intel Xeon).", "r²SCAN0 relaxation (8 atoms, 45 k-points, 5 steps): 21 s on 16 vCPUs (AMD EPYC).", "r²SCAN single point with band energies, 2 runs (8 atoms, 60 k-points): 5 s (bands at 8 k-points) and 30 s (bands at 83 k-points) on 4 vCPUs (Intel Xeon).", "r²SCAN0 single point (8 atoms, 72 k-points): 15 s on 16 vCPUs (Intel Xeon).", "Together these used 15 vCPU-minutes."]}}